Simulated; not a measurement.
{"formula": "CaRuF6", "space_group": "P312", "property": "a calculation that gave no result", "of": {"calculation": "magnetocrystalline anisotropy", "settings": {"functional": "r2SCAN", "self-consistent": false}}, "method": {"name": "magnetocrystalline anisotropy, for the crystal as relaxed in r²SCAN", "program": "dft"}, "notes": ["The remaining notes are on the crystal's structure and ground state.", "r²SCAN can choose the wrong magnetic order, or give one to a crystal that really has none."], "caution": "The crystal's structure or ground state is in some doubt; see the notes after the results.", "structure": {"cell": {"a": 5.152, "c": 5.043}, "sites": [["Ca", "1a", 0, 0, 0], ["Ru", "1d", "1/3", "2/3", 0.5], ["F", "6l", 0.0351, 0.366, 0.2721]], "relaxed_in": "r²SCAN", "starting_structure": "a calculated one from the Alexandria database"}, "ground_state": {"method": "r²SCAN", "program": "dft", "energy_above_hull_meV_per_atom": 0, "magnetic_order": "antiferromagnetic", "kind_of_order_is_decided_in_this_method": false}, "notes_on_the_results": {"notes": ["The anisotropy is not settled, since second variation couldn't be solved, and self-consistent runs alone aren't made for an order of so low a symmetry. The finest k-mesh has 36 points, with a smearing of 0.05 eV.", "The remaining notes are on the crystal's structure and ground state.", "The magnetic order is undecided, since the lowest states are too close to rank with confidence.", "In its magnetic order, a distortion strains the crystal by up to 0.9% and shifts atoms by up to 0.03 Å, which is averaged out in the structure that is given.", "Without a U, the gap in r²SCAN of a compound with moments on an open d shell can be several times too narrow.", "The ground state leaves out spin–orbit coupling, which is strong on Ru, and can change or remove the moments, and with them the order and any gap."]}, "run_times": {"this_calculation": ["r²SCAN single point with force-theorem magnetic anisotropy, stopped by an error (32 atoms, 36 k-points, spin-polarised): 2.7 min on 16 vCPUs (AMD EPYC).", "r²SCAN single point (32 atoms, 36 k-points, spin-polarised): 68 s on 16 vCPUs (AMD EPYC).", "pymatgen, Ewald sums of magnetic dipoles: 1 s on 4 vCPUs (AMD EPYC).", "Together these used 62 vCPU-minutes."]}}